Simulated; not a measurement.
{"material": "amorphous Al₇₃Zr₂₇ oxide", "family": "optical oxide films and glasses", "design": {"base": "Al", "second": "Zr", "second_percent": 27, "third": null, "third_percent": 0, "fourth": null, "fourth_percent": 0}, "nominal_atomic_percent": {"Al": 27.7, "O": 62.05, "Zr": 10.25}, "method": "One cell of this glass, which learned potentials quenched from the melt and DFT then relaxed. One cell's values scatter about the glass's. Springs kept the hot anions from pairing. So fast a quench leaves more disorder than a real glass has, and the composition may really crystallise or unmix. VASP then calculated the cells in r²SCAN+rVV10 at one k-point, without spin. A learned potential proposes how the ions follow a strain or a field, and directions in which it slides are pinned. That can leave one cell's modulus a fifth too high. The moduli are Voigt's averages, an upper bound. Neighbours are counted within 1.32 times the cation's usual distance to its three nearest anions, and their means are over the cations. The mean bond length averages each kind of bond's median. The formation energy is from the elements' crystals and molecules, with no correction. The electrons' responses are plain r²SCAN's. The spectrum is of independent electrons on a finer mesh, with the empty bands raised by HSE06's shift. Tauc's line is fitted where α is 30,000 to 200,000 per cm, and no gap is given where it ends well below the cells' lowest transitions. The index is at 633 nm, from ε∞ in a finite field, with that spectrum's dispersion.", "check_against_measurements": {"summary": "Against measurements on dense films and bulk glasses of oxides and oxynitrides, this method's mean error, and its root-mean-square error in a change, were: density 1% low and 5% (45 cases); Young's modulus 18% low and 21% (29 cases); index 1% high and 3% (34 cases); dielectric constant κ 3% low and 37% (76 cases); Tauc gap 13% low and 23% (31 cases, and 1 with no value). Over amorphous materials of all sorts, they were 1% high and 2% for 50 bond lengths, and 1% high and 13% for 53 coordination numbers. No formation energy or thermal conductivity was compared.", "properties": {"density": {"bar": "met", "least_change_taken_as_resolved": "12%"}, "Young's modulus": {"bar": "missed, with an error in a change of 21% (23% among films), against a bar of 11% and 64% for predicting no change", "least_change_taken_as_resolved": "26%"}, "refractive index": {"bar": "missed, with an error in a change of 4.1% among films, against a bar of 3.5% and 19% for predicting no change", "least_change_taken_as_resolved": "7%"}, "dielectric constant κ": {"bar": "missed, with an error in a change of 37% (45% among films), against a bar of 15% and 90% for predicting no change", "least_change_taken_as_resolved": "57%"}, "Tauc gap": {"bar": "missed, with an error in a change of 23%, against a bar of 9% and 39% for predicting no change", "least_change_taken_as_resolved": "26%"}, "mean bond length": {"bar": "missed, with an error in a change of 2.7% among films, against a bar of 2% and 22% for predicting no change", "least_change_taken_as_resolved": "4%"}, "mean coordination number": {"bar": "missed, with an error in a change of 13% (15% among films), against a bar of 10% and 69% for predicting no change", "least_change_taken_as_resolved": "17%"}}}, "atoms_in_the_cell": {"Al": 28, "O": 62, "Zr": 10}, "density_g_per_cm3": 4.197, "youngs_modulus_gpa": 193.964, "mean_coordination": 5.237, "mean_bond_length_angstrom": 1.924, "formation_energy_ev_per_atom": -3.366, "static_dielectric_constant": 13.971, "refractive_index": 1.891, "tauc_gap_ev": 5.434, "bulk_modulus_gpa": 154.237, "shear_modulus_gpa": 75.156, "electronic_dielectric_constant": 3.497, "hse06_gap_between_levels_at_gamma_ev": 5.48, "failures": [], "structure_from_the_learned_potential": {"cubic_cell_side_angstrom": 10.184, "positions_angstrom": {"Al": [[7.019, 3.717, 0.193], [4.868, 4.199, 3.677], [2.953, 6.397, 9.204], [9.594, 2.255, 4.887], [9.601, 9.933, 6.591], [7.982, 6.574, 9.527], [5.307, 5.712, 0.984], [4.792, 8.569, 5.661], [6.443, 0.642, 1.017], [2.251, 8.969, 7.508], [8.582, 9.392, 0.132], [7.947, 5.01, 5.814], [7.441, 7.833, 6.841], [5.544, 5.113, 7.882], [3.512, 0.268, 0.128], [7.533, 1.429, 8.3], [8.972, 2.193, 1.802], [9.362, 7.465, 2.498], [3.288, 6.265, 5.924], [6.242, 6.859, 4.011], [0.676, 1.132, 8.773], [7.988, 5.144, 2.709], [6.672, 2.573, 5.691], [0.963, 9.571, 0.796], [2.551, 3.148, 5.307], [4.365, 2.975, 0.482], [2.253, 3.562, 8.489], [9.259, 3.48, 7.732]], "O": [[5.33, 4.302, 9.515], [10.067, 9.941, 9.553], [9.979, 2.248, 3.187], [4.994, 6.809, 2.405], [3.132, 2.957, 7.012], [9.188, 5.152, 7.145], [5.114, 9.714, 0.563], [7.982, 3.078, 8.957], [8.475, 3.073, 6.149], [6.363, 4.284, 6.505], [0.142, 0.625, 5.232], [5.253, 2.636, 4.51], [3.094, 8.188, 6.161], [1.657, 5.208, 8.675], [6.642, 6.449, 8.314], [5.838, 8.583, 7.172], [6.429, 5.016, 3.745], [6.19, 1.63, 7.164], [7.378, 8.064, 0.121], [3.265, 9.228, 3.499], [9.574, 5.805, 9.649], [6.098, 8.694, 4.376], [4.406, 0.197, 5.63], [9.513, 8.702, 3.763], [8.752, 7.712, 8.077], [4.757, 6.815, 5.094], [9.808, 8.382, 1.107], [1.069, 0.121, 2.462], [2.629, 8.941, 0.786], [1.52, 7.257, 3.421], [7.427, 6.674, 5.559], [9.81, 5.748, 2.196], [8.279, 0.547, 1.46], [9.185, 1.074, 7.693], [1.893, 0.539, 7.562], [7.19, 0.139, 9.414], [8.951, 4.864, 4.3], [3.704, 1.538, 1.689], [6.077, 2.277, 0.583], [8.073, 9.329, 6.021], [4.1, 1.739, 9.311], [2.631, 3.55, 0.07], [4.671, 4.221, 1.858], [2.644, 1.9, 4.058], [7.704, 6.995, 2.867], [2.302, 6.249, 0.791], [0.606, 8.623, 6.588], [3.913, 5.811, 7.604], [3.365, 4.652, 4.715], [6.149, 0.479, 2.773], [1.871, 7.674, 8.626], [0.096, 2.83, 0.772], [0.822, 3.447, 5.289], [7.085, 5.505, 0.654], [1.784, 0.967, 0.097], [3.827, 9.521, 8.54], [7.782, 1.516, 4.592], [7.925, 3.565, 1.799], [0.638, 2.873, 8.315], [1.455, 6.047, 5.935], [4.517, 6.904, 10.008], [1.648, 4.176, 2.554]], "Zr": [[5.629, 8.451, 9.201], [1.251, 9.298, 4.237], [1.68, 2.142, 2.041], [7.712, 9.811, 4.006], [3.156, 7.587, 2.155], [0.307, 6.667, 7.655], [0.816, 4.862, 0.627], [4.384, 0.808, 3.639], [0.781, 5.196, 4.082], [4.115, 1.144, 7.434]]}}, "structure_relaxed_by_dft": {"cubic_cell_side_angstrom": 10.171, "positions_angstrom": {"Al": [[7.015, 3.715, 0.195], [4.858, 4.198, 3.669], [2.943, 6.396, 9.205], [9.578, 2.257, 4.886], [9.583, 9.925, 6.589], [7.976, 6.566, 9.527], [5.299, 5.702, 0.979], [4.774, 8.556, 5.64], [6.438, 0.636, 1.013], [2.247, 8.961, 7.501], [8.579, 9.369, 0.129], [7.931, 5.002, 5.805], [7.43, 7.827, 6.833], [5.537, 5.112, 7.874], [3.513, 0.268, 0.122], [7.521, 1.431, 8.292], [8.957, 2.187, 1.805], [9.38, 7.456, 2.506], [3.278, 6.257, 5.917], [6.236, 6.853, 4.0], [0.674, 1.14, 8.763], [7.978, 5.144, 2.698], [6.657, 2.572, 5.682], [0.968, 9.561, 0.79], [2.538, 3.134, 5.301], [4.367, 2.971, 0.48], [2.261, 3.564, 8.471], [9.255, 3.474, 7.715]], "O": [[5.328, 4.307, 9.512], [10.056, 9.93, 9.535], [9.965, 2.255, 3.188], [5.005, 6.805, 2.397], [3.128, 2.955, 6.999], [9.17, 5.149, 7.139], [5.107, 9.698, 0.563], [7.974, 3.077, 8.945], [8.454, 3.078, 6.137], [6.342, 4.281, 6.499], [0.143, 0.63, 5.233], [5.243, 2.631, 4.499], [3.08, 8.176, 6.153], [1.656, 5.209, 8.666], [6.636, 6.444, 8.312], [5.82, 8.564, 7.154], [6.424, 5.009, 3.737], [6.186, 1.623, 7.152], [7.369, 8.053, 0.137], [3.269, 9.205, 3.505], [9.562, 5.797, 9.639], [6.081, 8.684, 4.367], [4.396, 0.191, 5.623], [9.503, 8.701, 3.765], [8.736, 7.717, 8.076], [4.735, 6.803, 5.069], [9.809, 8.37, 1.107], [1.071, 0.12, 2.457], [2.632, 8.929, 0.784], [1.489, 7.254, 3.405], [7.405, 6.664, 5.556], [9.802, 5.734, 2.188], [8.273, 0.541, 1.456], [9.173, 1.089, 7.682], [1.886, 0.539, 7.552], [7.182, 0.134, 9.401], [8.939, 4.859, 4.296], [3.708, 1.531, 1.681], [6.079, 2.274, 0.585], [8.059, 9.319, 6.015], [4.106, 1.739, 9.297], [2.634, 3.542, 0.065], [4.659, 4.216, 1.856], [2.632, 1.885, 4.055], [7.717, 6.993, 2.874], [2.301, 6.233, 0.799], [0.599, 8.611, 6.574], [3.905, 5.807, 7.599], [3.352, 4.636, 4.703], [6.144, 0.469, 2.763], [1.865, 7.672, 8.622], [0.093, 2.805, 0.762], [0.81, 3.439, 5.296], [7.08, 5.502, 0.665], [1.791, 0.962, 0.09], [3.821, 9.512, 8.527], [7.764, 1.515, 4.581], [7.914, 3.56, 1.803], [0.644, 2.88, 8.304], [1.453, 6.036, 5.925], [4.507, 6.899, 10.001], [1.649, 4.155, 2.551]], "Zr": [[5.627, 8.439, 9.188], [1.252, 9.288, 4.249], [1.68, 2.128, 2.033], [7.704, 9.794, 3.996], [3.164, 7.583, 2.153], [0.303, 6.661, 7.644], [0.817, 4.843, 0.621], [4.382, 0.805, 3.634], [0.779, 5.18, 4.07], [4.111, 1.142, 7.42]]}}, "run_times": ["melt and quench on the learned potential PET-MAD-S 1.6, 6 runs (100 to 103 atoms): 7,394 to 10,707 s each on 4 vCPUs (AMD EPYC).", "r²SCAN+rVV10 relaxation in VASP, 6 runs (100 to 103 atoms): 240 to 901 s each on 16 vCPUs (AMD EPYC, Intel Xeon).", "r²SCAN response to a field in VASP, 4 runs (100 to 103 atoms): 666 to 1,485 s each on 16 vCPUs (AMD EPYC, Intel Xeon).", "r²SCAN+rVV10 force constants in VASP, 4 runs (100 to 103 atoms): 462 to 591 s each on 16 vCPUs (AMD EPYC, Intel Xeon).", "r²SCAN+rVV10 elastic constants in VASP, 6 runs (100 to 103 atoms): 531 to 1,202 s each on 16 vCPUs (AMD EPYC, Intel Xeon).", "HSE06 levels in VASP, 4 runs (100 to 103 atoms): 112 to 240 s each on 16 vCPUs (Intel Xeon).", "r²SCAN optical spectrum in VASP, 4 runs (100 to 103 atoms): 369 to 431 s each on 16 vCPUs (AMD EPYC, Intel Xeon)."]}